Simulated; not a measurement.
{"formula": "KLiHfF6", "space_group": "P-31c", "property": "effective masses", "method": {"name": "r²SCAN without spin–orbit coupling or phonons, as the bare bands' conductivity masses, averaged over each edge's carriers at 300 K", "program": "The DFT code and BoltzTraP2 26.3.1", "known_error": "We have no test on bands as narrow as its holes', whose masses depend strongly on the functional, and whose real carriers often hop as small polarons, while in our tests the electrons' masses of 12 semiconductors were 8% off HSE06's."}, "notes": ["A carrier's mass is the harmonic mean over directions.", "The distance to the next band is the least at one k-point, among the states within 0.1 eV of the edge.", "A density-of-states mass gives the effective density of states at 300 K, and can lie under the conductivity mass where a band isn't parabolic.", "Values are capped at 50 mₑ. A heavier mass is only rough, and the interpolation's noise can make it far too light.", "The remaining notes are on the crystal's structure and ground state.", "The gap of a halide in r²SCAN is typically 25 to 35% too narrow, by our tests."], "caution": "Some of these results are doubtful; see the notes after them.", "values": {"electron_mass_mₑ": 0.73, "electron_masses_by_direction_mₑ": {"in the ab plane": 0.72, "along c": 0.75}, "electron_density_of_states_mass_mₑ": 0.7, "effective_density_of_conduction_states_at_300_K_per_cm3": 1.5e+19, "conduction_bottom_at": "Γ", "distance_to_the_next_conduction_band_eV": 0.21, "hole_mass_mₑ": 38, "hole_masses_by_direction_mₑ": {"in the ab plane": 32, "along c": "over 50"}, "hole_density_of_states_mass_mₑ": 33, "effective_density_of_valence_states_at_300_K_per_cm3": 4.7e+21, "valence_top_at": "M", "distance_to_the_next_valence_band_eV": 0.0}, "structure": {"cell": {"a": 5.361, "c": 11.434}, "sites": [["K", "2b", 0, 0, 0], ["Li", "2c", "1/3", "2/3", 0.25], ["Hf", "2d", "2/3", "1/3", 0.25], ["F", "12i", 0.0048, 0.3788, 0.6523]], "relaxed_in": "r²SCAN", "starting_structure": "a calculated one from the Alexandria database"}, "ground_state": {"method": "r²SCAN", "program": "dft", "energy_above_hull_meV_per_atom": 31, "magnetic_order": "none"}, "notes_on_the_results": {"notes": ["Holes, whose edge lies at M: 31.8 mₑ in the ab plane and 66 along c, with a harmonic mean of 38.5. Their density-of-states mass, with all bands and valleys, is 32.5 mₑ. At the edge's own wavevector, the next band lies 0.05 eV lower. Among the states within 0.1 eV of the edge, that vertical distance falls to zero.", "A check of the slopes at some points suggests that the interpolation makes the holes about 13% too heavy."]}, "run_times": {"this_property": ["r²SCAN single point with band energies (18 atoms, 48 k-points, bands at 35 k-points): 35 s on 4 vCPUs (Intel Xeon).", "r²SCAN single point with band energies, 4 runs (18 atoms, 48 k-points): from 7 s (bands at 38 k-points) to 1.7 min (bands at 320 k-points) on 16 vCPUs, summing to 2.4 min.", "BoltzTraP2, band interpolation and Boltzmann transport (18 atoms, 22 bands, 129 irreducible k-points): 10 s on 4 vCPUs (Intel Xeon).", "Together these used 41 vCPU-minutes."]}}